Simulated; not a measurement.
{"formula": "Rb3U3PuS8", "space_group": "R-3m", "property": "a calculation that gave no result", "of": {"calculation": "relaxation and ground state"}, "method": {"name": "r²SCAN+rVV10", "program": "dft"}, "structure": {"left_out_as_possibly_compressed": true, "relaxed_in": null, "starting_structure": "a calculated one from the Alexandria database"}, "notes_on_the_results": {"notes": ["The electrons settled in another state when the bands were calculated."]}, "run_times": {"relaxation_and_ground_state": ["The learned potential PET-OMat, first guess at the structure, which DFT may not use (15 atoms): 11 s on 4 vCPUs (Intel Xeon).", "r²SCAN+rVV10 single point (15 atoms, 25 k-points, spin-polarised): 3.5 min on 4 vCPUs (Intel Xeon).", "r²SCAN+rVV10 single point, 14 runs (spin-polarised): from 61 s (15 atoms, 108 k-points, light settings) to 73 min (30 atoms, 48 k-points) on 16 vCPUs, summing to 3.7 h.", "r²SCAN+rVV10 single point, 3 runs (30 atoms, spin-polarised): from 52 min (96 k-points) to 2.6 h (108 k-points) on 32 vCPUs (Intel Xeon), summing to 4.9 h.", "r²SCAN+rVV10 relaxation, 2 runs (15 atoms, spin-polarised): 4.7 min (6×6×6 k-mesh, 4 steps) and 7.1 min (108 k-points, 5 steps) on 16 vCPUs (Intel Xeon).", "r²SCAN+rVV10 relaxation, 6 runs (spin-polarised): from 14 min (15 atoms, 108 k-points, 5 steps) to 1.7 h (30 atoms, 96 k-points, 5 steps) on 32 vCPUs, summing to 5.8 h.", "r²SCAN+rVV10 relaxation, with its SCF unconverged, 4 runs (spin-polarised): from 5.1 min (15 atoms, 108 k-points) to 42 min (30 atoms, 108 k-points) on 16 vCPUs (Intel Xeon), summing to 63 min.", "r²SCAN+rVV10 single point, with its SCF unconverged (30 atoms, 108 k-points, spin-polarised): 27 min on 16 vCPUs (Intel Xeon).", "r²SCAN+rVV10 single point with band energies, 5 runs (15 atoms, 6×6×6 k-mesh, bands at 65 k-points, spin-polarised): 3.5 to 15 min each on 16 vCPUs, summing to 47 min.", "Together these used 443 vCPU-hours."]}}